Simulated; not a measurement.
{"formula": "AgInSe2", "space_group": "I-42d", "property": "orbital make-up of the electronic states", "method": {"name": "r²SCAN+rVV10, with Löwdin's projections of the states", "program": "our DFT code", "known_error": "In our tests on 61 crystals, our DFT code and VASP agreed within 0.05 eV on a centre and 1 point on a share nine times in ten, but another choice of orbitals often changes a share by 10 to 60% of itself, and typically moves a centre by 0.1 eV, or by 0.3 for an early metal's d and 0.7 for a metal's p."}, "notes": ["Our DFT code projects the states on free atoms' orbitals, made orthogonal by Löwdin's method, and our own script averages over energy, so counts and shares are approximate.", "A shell's centre is the mean energy of the middle 80% of its filled states, over all its element's atoms, and its marks are the means around their 10% and 90% points. Its count includes its share of the bonds, so a formally empty shell has one too.", "Energies are from the valence-band top, and states are counted down to −12 eV, or −17 for In 5s, In 5p and Se 4p. A shell may have gaps between its marks, so its centre is a mean and needn't be a level. Weight in a distant band can pull a mark far out, and the centre too.", "The shares of the highest filled and the lowest empty state are means over any states that are degenerate with them. Those within 0.3 eV can differ, since a flatter band nearby can outweigh that state.", "These states are calculated without spin–orbit coupling, which would split In 5p and Se 4p.", "The remaining notes are on the crystal's structure and ground state.", "r²SCAN+rVV10 puts Cu's and Ag's filled d levels too high, so such a compound's gap is typically 0.6 to 1.1 eV too narrow, and can close."], "caution": "Some of these results are doubtful; see the notes after them.", "values": {"filled_shells": {"Ag 4d": {"electrons_per_atom": 9.8, "centre_eV": -3.25, "lower_mark_eV": -4.2, "upper_mark_eV": -1.4}, "In 5s": {"electrons_per_atom": 1.0, "centre_eV": -6.37, "lower_mark_eV": -12.8, "upper_mark_eV": -3.4}, "In 5p": {"electrons_per_atom": 1.6, "centre_eV": null, "lower_mark_eV": null, "upper_mark_eV": -1.6}, "Se 4p": {"electrons_per_atom": 4.7, "centre_eV": -2.85, "lower_mark_eV": -5.3, "upper_mark_eV": -0.7}}, "shares_within_0.3_eV_of_the_valence_band_top_percent": {"Se 4p": 72, "Ag 4d": 24, "In 5p": 1, "the rest": 3}, "shares_within_0.3_eV_of_the_conduction_band_bottom_percent": {"In 5s": 28, "Se 4p": 21, "Ag 4d": 2, "the rest": 49}, "shares_of_the_highest_filled_state_percent": {"Se 4p": 74, "Ag 4d": 24, "the rest": 2}, "shares_of_the_lowest_empty_state_percent": {"In 5s": 31, "Se 4p": 11, "the rest": 58}}, "structure": {"cell": {"a": 6.124, "c": 11.774}, "sites": [["Ag", "4a", 0, 0, 0], ["In", "4b", 0, 0, 0.5], ["Se", "8d", 0.2556, 0.25, 0.125]], "relaxed_in": "r²SCAN+rVV10", "starting_structure": "a measured one from the Crystallography Open Database"}, "ground_state": {"method": "r²SCAN+rVV10", "program": "our DFT code", "energy_above_hull_meV_per_atom": 0, "magnetic_order": "none"}, "notes_on_the_results": {"notes": ["Part of In 5p lies far down, among the s bands, which pull its lower mark down to −13.0 eV, and can pull its centre too, which comes out at −5.47 eV, so neither is given as a value.", "At the conduction-band bottom the band is so light that few k-points lie near it, so the shares within 0.3 eV of it may be off by 10 points.", "The rest of the states lies in shells that aren't named, such as most elements' outer s, or in no orbital, as between the atoms. At the conduction-band bottom it is so large that the named shells are a poor description. Most metals' empty p shells aren't projected on, so their neighbours' counts and shares take in part of that weight."]}, "run_times": {"this_property": ["Our DFT code, r²SCAN+rVV10 single point with density of states (8 atoms, 6×6×6 k-mesh, 10×10×10 k-mesh for the density of states): 30 s on 16 vCPUs (AMD EPYC)."]}}